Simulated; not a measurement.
{"formula": "LaNiPdSnSb", "space_group": "P4/nmm", "property": "band gap", "method": {"name": "HSE06, without phonons or spin–orbit coupling, but for the values that name the coupling", "program": "dft", "known_error": "In our tests HSE06 closed several narrow gaps, of up to 0.3 eV, and an optical one of 0.75 eV. A zero can also be false where the real crystal has a lower symmetry."}, "values": {"band_gap_eV": 0.0, "band_gap_with_spin_orbit_eV": 0.0}, "structure": {"origin_choice": 2, "cell": {"a": 4.509, "c": 10.445}, "sites": [["La", "2c", 0.25, 0.25, 0.2478], ["Ni", "2c", 0.25, 0.25, 0.6202], ["Pd", "2a", 0.75, 0.25, 0], ["Sn", "2b", 0.75, 0.25, 0.5], ["Sb", "2c", 0.25, 0.25, 0.8579]], "relaxed_in": "r²SCAN", "starting_structure": "a calculated one from the Open Quantum Materials Database"}, "ground_state": {"method": "r²SCAN", "program": "dft", "energy_above_hull_meV_per_atom": 9, "band_gap_eV": 0.0, "band_gap_with_spin_orbit_eV": 0.0, "magnetic_order": "none"}, "notes_on_the_results": {"notes": ["When HSE06 is made self-consistent with spin–orbit coupling, there is still no gap."]}, "run_times": {"this_property": ["HSE06 single point with band energies (10 atoms, 72 k-points, bands at 6 k-points): 31 s on 16 vCPUs (AMD EPYC).", "r²SCAN+SOC single point with band energies (10 atoms, 128 k-points, with a search for the band edges over many further k-points): 22 s on 16 vCPUs (AMD EPYC).", "HSE06+SOC single point with band energies (10 atoms, 72 k-points, bands at 2 k-points): 2.3 min on 32 vCPUs (AMD EPYC).", "Together these used 87 vCPU-minutes."]}}